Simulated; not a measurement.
{"formula": "Zn4P6ON12", "space_group": "I-43m", "property": "doping limits", "method": {"name": "r²SCAN supercells of the charged native defects, at one k-point, corrected for their size, and set against HSE06's band edges", "program": "VASP 6.6.1, with our DFT code for the band edges and the permittivity, and pydefect 0.10.1 for the correction", "known_error": "Where two crystals' limits differed by 0.75 eV or more, the one with the lower value had reached the higher measured carrier density in 26 of 26 p-type pairs, mostly against three oxides, and 36 of 47 n-type ones, and in wide gaps the limits can be too hopeful by 0.7 eV or more."}, "notes": ["A limit is the Fermi level at which the first of these native defects costs nothing, and says nothing of whether a dopant dissolves or is shallow.", "The remaining notes are on the crystal's structure and ground state.", "The gap in r²SCAN is typically 20 to 30% too narrow, by our tests."], "caution": "Some of these results are doubtful; see the notes after them.", "structure": {"cell": {"a": 8.023}, "sites": [["Zn", "8c", 0.1483, 0.1483, 0.1483], ["P", "12d", 0.25, 0.5, 0], ["O", "2a", 0, 0, 0], ["N", "24g", 0.1374, 0.1374, 0.4015]], "relaxed_in": "r²SCAN", "starting_structure": "a calculated one from the Materials Project"}, "values": {"host_band_gap_eV": 4.64, "p_type_limit_above_valence_band_eV": 1.7, "n_type_limit_below_conduction_band_eV": 2.36, "growth_for_these_limits": "the one that needs the least gas"}, "ground_state": {"method": "r²SCAN", "program": "our DFT code", "energy_above_hull_meV_per_atom": 0, "magnetic_order": "none"}, "notes_on_the_results": {"notes": ["The limits are from vacancies of Zn, P, O and N; interstitial Zn, P, O and N; the antisites O on N, O on Zn, O on P, N on Zn, Zn on O, Zn on N, P on O, P on Zn, N on O and Zn on P. Net charges are in brackets, with any spin. With its electrons paired, each is taken at its usual charges, or, if it has none, at growing charges of both signs, up to one that is too great for it, and beyond 4 only as far as its ions' full charges lead. Unpaired electrons are tried where one of those states has a level for them. A listed state needn't be the defect's stable one anywhere in the gap, and at a high charge may include carriers that the host traps beside it. The supercell has 92 atoms, and its images lie 11.3 Å apart. There, at one mean-value k-point, away from Γ, VASP relaxed 157 defect structures with PBEsol, and then, with r²SCAN, each defect's best at each charge that it held. A relaxation stops, often at its first step in the second functional, once it is predicted to gain under 4 meV more in the first or 8 meV in the second, and that gain is counted. One that runs out of steps may have up to 50 meV left. The size correction (after Kumagai and Oba) uses a static permittivity of 8.6.", "Aligned by the mean electrostatic potential, HSE06's valence-band top lies 0.68 eV below r²SCAN's, and its conduction-band bottom 0.44 eV above r²SCAN's, whose gap is 3.53 eV with the supercell's settings. The chemical potentials are bounded by the crystal's competing phases, calculated in our DFT code with r²SCAN at 0 K, and by N₂ and O₂ at 1000 K and 1 bar, with free energies from CODATA and the NIST-JANAF tables. Any lower form of its own formula is ignored.", "p-type limit: 1.70 eV, counted from the valence-band top into the gap. With the Fermi level there, O on N (+) costs nothing. This is with chemical potentials, counted from the elements at 0 K, of −0.29 eV for Zn, −0.35 eV for P, −3.27 eV for O and −0.78 eV for N, in equilibrium with solid Zn₂PN₃ from the Materials Project, solid Zn₃(PO₄)₂ from the Materials Project and solid ZnP₂ from the Materials Project. By these energies the crystal can't form from N₂ and O₂ at 1000 K and 1 bar (−1.03 eV for N and −1.10 eV for O), so the growth that needs the least of those gases is taken, whether or not it is the best. For p-type doping it is usually the worst.", "In that growth, with the Fermi level at the valence-band top, the formation energies, in the order in which the donors would pin it, are −1.70 eV for O on N (+), −2.67 eV for interstitial Zn (2+), −3.03 eV for P on Zn (3+), −1.78 eV for the O vacancy (2+), −1.69 eV for Zn on O (2+), −2.12 eV for Zn on N (3+), −1.90 eV for Zn on O (3+, spin 1/2), −1.98 eV for Zn on O (4+), −1.17 eV for interstitial P (3+), −1.37 eV for P on O (5+), −0.48 eV for P on O (4+, spin 1/2), 0.00 eV for the N vacancy (+), 0.06 eV for P on O (+, spin 1), 0.29 eV for Zn on N (2+, spin 1/2), 0.46 eV for interstitial P (2+, spin 1/2), 0.35 eV for interstitial Zn (+, spin 1/2), 1.54 eV for P on O (3+), 0.97 eV for Zn on O (+, spin 1/2), 3.13 eV for interstitial N (3+), 5.57 eV for N on Zn (3+), 2.38 eV for Zn on N (+), 2.53 eV for interstitial N (+, spin 1), 5.81 eV for N on Zn (2+, spin 1/2), 8.49 eV for O on Zn (2+), 12.31 eV for O on P (2+, spin 1/2), 6.44 eV for N on Zn (+), 7.27 eV for O on Zn (+, spin 1/2) and 12.64 eV for O on P (+, spin 1). Where a defect costs more at a greater charge, by these energies it never takes that charge with the Fermi level in the gap. O on N (+) has 2 P at 1.65 Å, where N had 2 P at 1.63 Å and 1 Zn at 2.03 Å (of which 1 Zn is now 2.42 Å away).", "n-type limit: 2.36 eV, counted from the conduction-band bottom into the gap. With the Fermi level there, P on O (−) costs nothing. This is in the same growth.", "In that growth, with the Fermi level at the conduction-band bottom, the formation energies, in the order in which the acceptors would pin it, are −2.36 eV for P on O (−), −1.57 eV for N on O (−), −1.60 eV for the Zn vacancy (2−), 0.43 eV for Zn on P (3−), 0.50 eV for interstitial O (2−), 1.57 eV for the N vacancy (3−), 1.32 eV for the N vacancy (2−, spin 1/2), 1.43 eV for interstitial N (2−, spin 1/2), 2.19 eV for interstitial N (3−), 5.04 eV for the P vacancy (5−), 3.35 eV for Zn on N (3−), 2.26 eV for Zn on P (2−, spin 1/2), 2.68 eV for Zn on O (2−), 1.36 eV for the N vacancy (−), 6.91 eV for O on P (5−), 4.22 eV for N on Zn (3−), 2.99 eV for O on Zn (2−), 1.59 eV for the Zn vacancy (−, spin 1/2), 3.51 eV for Zn on N (2−, spin 1/2), 3.53 eV for N on Zn (2−, spin 1/2), 7.14 eV for O on P (4−, spin 1/2), 2.02 eV for interstitial O (−, spin 1/2), 2.38 eV for interstitial N (−), 8.34 eV for O on P (3−), 3.08 eV for Zn on O (−, spin 1/2), 3.52 eV for Zn on N (−), 9.22 eV for O on P (2−, spin 1/2), 4.62 eV for N on Zn (−), 5.55 eV for O on Zn (−, spin 1/2) and 11.40 eV for O on P (−). Where a defect costs more at a greater charge, by these energies it never takes that charge with the Fermi level in the gap. For the P vacancy (4−) there is only a rough estimate from PBEsol, by which it would pin the Fermi level later. P on O (−) has 4 Zn at 2.20 Å, where O had 4 Zn at 2.06 Å.", "HSE06 often falls short in a gap this wide. DD-RSH-CAM, a hybrid whose exact exchange follows the crystal's screening in r²SCAN, puts the band edges 5.7 eV apart, by our DFT code and without spin–orbit coupling. In oxides that is often 0.5 eV or more too wide. With its edges in place of HSE06's, the same defects would give a p-type limit of 2.41 eV and an n-type limit of 2.71 eV. In our tests on four oxides and nitrides, published n-type limits lay within about 0.2 eV of DD-RSH-CAM's, and three p-type ones between the two hybrids'.", "The N vacancy (3+), the N vacancy (2+), interstitial N (2+), interstitial P (5+), interstitial P (4+), O on Zn (4+), O on Zn (3+), O on P (3+), N on Zn (4+), Zn on N (5+), Zn on N (4+), P on O (7+), P on O (2+) and P on O (6+) are left out, since each doesn't hold that charge here, and takes electrons from the valence band or from distant atoms. O on Zn (4−), O on Zn (3−), O on P (7−), O on P (6−), N on Zn (5−), N on Zn (4−), Zn on O (4−), Zn on O (3−), P on O (3−) and P on O (2−) are left out, since each doesn't hold that charge here, and gives electrons to the conduction band or to distant atoms. Whether a defect holds a charge was tested only in PBEsol or r²SCAN, so a state that is left out might be held with the Fermi level between r²SCAN's band edge and HSE06's. One of the runs for each of O on Zn (4−) and N on Zn (3−) gave no usable energy, so a cheaper form may have been missed. A hole or an electron in a wide orbital that is made of a band's own states is taken to move with that band's edge from r²SCAN to HSE06. The formation energies above include that change, which is 1.35 eV for O on Zn (2+) and 1.35 eV for P on O (3+)."]}, "run_times": {"this_property": ["Our DFT code, r²SCAN single point (23 atoms, 32 k-points): 6 s on 4 vCPUs (Intel Xeon 6975P-C).", "Our DFT code, HSE06 single point with band energies (23 atoms, 3×3×3 k-mesh, bands at 4 k-points): 37 s on 16 vCPUs (AMD EPYC).", "Our DFT code, r²SCAN single point with band energies (23 atoms, 5×5×5 k-mesh, bands at 4 k-points): 12 s on 4 vCPUs (Intel Xeon 6975P-C).", "Our DFT code, r²SCAN DFPT Γ-point phonons, permittivity and Born charges with their ground state (23 atoms, 32 k-points, further k-points of its own for the field's response): 49 s on 16 vCPUs (AMD EPYC).", "pydefect, finite-size charge corrections, 217 runs: 2 to 4 s each on 4 vCPUs, summing to 8.0 min.", "Our DFT code, r²SCAN DFPT permittivity and Born charges with their ground state (23 atoms, 32 k-points, further k-points of its own for the field's response): 14 s on 16 vCPUs (AMD EPYC).", "Our DFT code, RPA@r²SCAN dielectric matrix at one q-point with its ground state (23 atoms, 2 k-points, 1,077 empty bands, 150 eV screening cutoff): 21 s on 16 vCPUs (AMD EPYC).", "Our DFT code, DD-RSH-CAM single point (23 atoms, 3×3×3 k-mesh): 20 s on 16 vCPUs (AMD EPYC).", "Our DFT code, DD-RSH-CAM's screened stand-in single point with band energies (23 atoms, 3×3×3 k-mesh, bands at 4 k-points): 66 s on 16 vCPUs (AMD EPYC).", "Its runs, timed or not, include those on the perfect crystal, and any on an element, but not those behind its hull of competing phases."]}}